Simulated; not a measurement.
{"formula": "NbMn4Zn", "space_group": "F-43m", "property": "altermagnetism and spin splitting", "method": {"name": "r²SCAN", "program": "dft", "known_error": "Its classing of a given order agreed with a second analysis for all 137 antiferromagnets in our tests, so it is as sure as the calculated order and structure."}, "notes": ["The remaining notes are on the crystal's structure and ground state.", "r²SCAN can give a metal moments that are too large, or that the real one lacks, and can choose the wrong order."], "caution": "The crystal's structure or ground state is in some doubt; see the notes after the results.", "values": {"is_altermagnet": false, "largest_spin_moment_within_a_sphere_μB": 2.5, "best_other_order_less_best_altermagnet_meV_per_magnetic_atom": -66}, "structure": {"cell": {"a": 6.872}, "sites": [["Nb", "4a", 0, 0, 0], ["Mn", "16e", 0.6236, 0.6236, 0.6236], ["Zn", "4c", 0.25, 0.25, 0.25]], "relaxed_in": "r²SCAN", "starting_structure": "a calculated one from the Alexandria database"}, "ground_state": {"method": "r²SCAN", "program": "dft", "energy_above_hull_meV_per_atom": 132, "magnetic_order": "antiferromagnetic"}, "notes_on_the_results": {"notes": ["In the calculated order, spins are opposed in 2/3 of the Mn–Mn pairs at 2.40 Å and in none at 2.46 Å. The real crystal's pattern can be another.", "It isn't an altermagnet, since a translation takes one spin's atoms to the other's, which makes the two spins' bands the same at every k-point. Of the orders that were searched, the best altermagnet lies 66 meV per Mn higher. That compares the best order of each sort on the structure and k-points of the search's rougher runs, and so leaves out what each gains by relaxing.", "The remaining notes are on the crystal's structure and ground state.", "In its magnetic order, a distortion strains the crystal by up to 0.6% and shifts atoms by up to 0.03 Å, which is averaged out in the structure that is given."]}}